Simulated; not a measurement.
{"fragment": "H2O", "formula": "H2O", "face": "IrAl(110)", "about": "Part of a network of reactions for the thermal atomic layer deposition of IrAl on itself. The slab was cut from the crystal at rev-vdW-DF2's lattice (a = 3.006 Å), and is 6.5 Å thick, with its lowest 50% of atoms held and Al and Ir outermost. In rev-vdW-DF2 it had the lowest surface energy, by only 1 to 3%, of 8 endings of 5 low-index faces that aren't polar, each in its smallest cell, at chemical potentials midway between those of the film's equilibria with its two neighbouring solids. In rev-vdW-DF2's tests of this slab with Cl, CO and an adatom, a finer k-mesh than the energies' moved an energy of adsorption by up to 0.04 eV (2.2%), a wider cell (where the site was the same) by 0.02 eV (1.0%), and more held layers by 0.08 eV (4.1%), where the percentages are of those energies' mean size.", "method": "Plane-wave PAW DFT. rev-vdW-DF2 made the structures and vibrations, from starts that learned potentials proposed, and r²SCAN+rVV10, optB88-vdW and RPBE are single points on those structures. optB88-vdW is close kin to rev-vdW-DF2, so their agreement shows little, and RPBE has no dispersion, so it binds large fragments too weakly. A star marks what is adsorbed. Each fragment is alone in its cell on a clean face, where a film that grows is crowded and rough. Energies are electronic, with no zero-point energy unless they say so. The slab is Al32Ir32, with its lowest 32 atoms held, in a cell of 1.02 nm² by 22.5 Å, with a dipole correction. Its k-mesh is 2×2 shifted for structures and 3×3 for energies, which are extrapolated from a Gaussian smearing of 0.2 eV. Each energy had a search for lower electronic states. rev-vdW-DF2's also tested for a magnet, and the other methods have spin only where it found one. Free molecules and solids were relaxed in rev-vdW-DF2 too, in cells and meshes of their own, and each method has one cutoff for them and the slab. Atoms count as bonded within 1.22 times the sum of their covalent radii plus 0.1 Å, and hollows of different stacking aren't told apart. Wavenumbers are with the slab held still, so by the reduced mass the stretch of a bond to one of its atoms is too low, by up to about half where that atom is much the lighter.", "search": "The learned potential PET-MAD relaxed 32 starts, which were made by docking it at random sites. It then tried 16 changes to the lowest. Another learned potential relaxed 96 more starts. DFT relaxed 4 of the proposed structures.", "known_errors": ["Against 9 binding energies of H, O and small molecules on Ru, Rh and Ir, derived from measurements, the mean absolute error was 0.33 eV (29% of the mean size) in rev-vdW-DF2, 0.49 (43%) in r²SCAN+rVV10, 0.33 (29%) in optB88-vdW and 0.29 (25%) in RPBE. In rev-vdW-DF2, all of them were too strong. RPBE's error is mostly that of NH₃ and two alkanes, which it binds too weakly or not at all. In rev-vdW-DF2, 7 differences between them of over 0.2 eV (0.61 on average) were 25% off, and 100% had the right sign. So rev-vdW-DF2 missed our pass mark (0.2 eV and 25%, with differences under 50% off and 85% right in sign). Trends between faces are barely tested. No measured case had a halogen, a precursor or a large ligand, or was on Mo or a compound.", "A random 75 early fragments were searched again, about three times as hard and from another seed. In rev-vdW-DF2 that found a state over 0.1 eV lower (3% of a mean formation energy) in 6 of them, by at most 0.8 eV. The larger ones among them had had about 50 to 65 starts on PET-MAD, where later ones have 112."], "adsorption_energy_eV": {"reaction": "H2O(g) → H2O*", "rev-vdW-DF2": -0.6, "r²SCAN+rVV10": -0.69, "optB88-vdW": -0.62, "RPBE": -0.24, "range": "0.45 eV, 84% of their mean size (0.09 eV without RPBE)", "signs": "agree"}, "desorption": {"about": "Whole, by detailed balance with an ideal gas, assuming that every collision sticks with no barrier, on 15 sites a nm². It may react sooner. The adsorbate's atoms vibrate harmonically on a rigid slab, with imaginary modes and those under 50 cm⁻¹ raised to that, which understates the entropy of what is loosely bound.", "°C": [200, 300, 400], "rev-vdW-DF2_zero_point_change_on_adsorbing_eV": 0.08, "free_energy_of_adsorption_at_10_Pa_eV": {"rev-vdW-DF2": [0.49, 0.71, 0.92], "r²SCAN+rVV10": [0.41, 0.62, 0.84], "optB88-vdW": [0.47, 0.69, 0.9], "RPBE": [0.85, 1.07, 1.28]}, "log10_rate_constant_per_s": {"rev-vdW-DF2": [9.5, 10.4, 11.1], "r²SCAN+rVV10": [8.7, 9.7, 10.5], "optB88-vdW": [9.3, 10.3, 10.9], "RPBE": [13.4, 13.6, 13.8], "range": [4.7, 3.9, 3.3], "range_without_RPBE": [0.8, 0.7, 0.6]}}, "in_rev-vdW-DF2": {"bonded": "O to 1 Al", "bonds_to_the_slab_Å": {"O1–Al(s)": [2.05]}, "own_bonds_Å": {"O1–H2": 0.98, "O1–H3": 0.98}, "bader_charge_e": -0.08, "bader_charges_e": {"O1": -1.24, "H2": 0.58, "H3": 0.58}, "work_function_eV": {"clean": 5.22, "with_it": 4.59}, "largest_move_of_a_slab_atom_Å": 0.21, "wavenumbers_cm-1": "77 97 189 254 492 590 1537 3495 3593", "poses_and_their_eV_above_it_on_the_structures_mesh": [["O to 1 Al", 0.0], ["no bond to the slab", 0.35]], "structure_Å": "O1 0.00 0.00 2.26; H2 -0.94 0.01 2.54; H3 0.37 -0.88 2.51; Al(s) 0.06 0.11 0.21"}, "run_times": ["a search for a fragment's poses with the learned potential PET-MAD (67 atoms): 109 s on 16 vCPUs (Intel Xeon).", "relaxations with a learned potential, and not DFT (67 atoms): 11 s on one shared H100.", "rev-vdW-DF2 relaxation of a slab, 5 runs (64 to 67 atoms): 18 to 112 s each on 16 vCPUs (AMD EPYC, Intel Xeon).", "rev-vdW-DF2 single point on a slab, with a search for lower electronic states, 3 runs (64 to 67 atoms): 18 to 253 s each on 16 vCPUs (AMD EPYC).", "r²SCAN+rVV10 single point on a slab, with a search for lower electronic states, 2 runs (64 to 67 atoms): 67 to 80 s each on 16 vCPUs (AMD EPYC).", "optB88-vdW single point on a slab, with a search for lower electronic states, 2 runs (64 to 67 atoms): 24 to 57 s each on 16 vCPUs (AMD EPYC, Intel Xeon).", "RPBE single point on a slab, with a search for lower electronic states, 2 runs (64 to 67 atoms): 18 to 19 s each on 16 vCPUs (AMD EPYC).", "rev-vdW-DF2 force constants of an adsorbate by finite differences in the DFT code (67 atoms): 206 s on 16 vCPUs (AMD EPYC)."]}